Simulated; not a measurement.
{"film": "amorphous SnO₂", "guest": "Rh", "charge": "+3", "method": "Plane-wave PAW DFT in our DFT code, at Γ, in fixed periodic cells with one added atom of the guest. Many starts were proposed by a learned potential, and r²SCAN found every structure here, with a cutoff of 330 eV, coarse grids and a held total spin. Energies are single points at those structures, with a free spin and the program's search for lower electronic states, in r²SCAN, r²SCAN+rVV10 and PBEsol at 570 eV, and in HSE06 and DD-PBE0 at 510 eV. (The cutoffs are smooth, and the program's warnings quote their upper ends, 10% higher.) Another method may prefer another site, spin or path than r²SCAN's. DD-PBE0 is PBE0 with 1/ε∞ of exact exchange, here 0.23. A full shell with a wide gap was tested for a magnetic state only in r²SCAN. There is no spin–orbit coupling, and no thermal or zero-point term. A cell's highest filled and lowest empty Kohn–Sham levels are given where they lie at the guest, shifted for its images, which can put them outside the gap.", "cells": "The film is modelled by 6 periodic cells, with no surface, which were chosen from 8 for a low energy and a wide gap. First the learned potential PET-MAD-S 1.6 quenched them from the melt at a median rate of about 60 K/ps, with springs to keep hot anions from pairing. r²SCAN, in an earlier build of our DFT code, then aged each by keeping whichever of over 100 local disturbances lowered it, and r²SCAN+rVV10 relaxed it to zero stress. This record uses 2 of them.", "check_against_measurements": "This film and charge haven't been checked. In the method's main check, which it missed, singly charged ions' barriers in SiO₂ and As₂Se₃ were about a quarter too low. Six looser comparisons were from 56% too low to 31% too high, and four disputed or doubtful measurements were missed by factors of 2 to 9.", "known_errors": "Cells' barriers scatter by a median 21% of their mean. A missed chain leaves a barrier too high, and a missed site too low. Searched twice as hard from another seed, 11 barriers under 2.8 eV moved by a mean of 7% (37% at worst). Higher ones are usually too high: 11 moved by a mean of 12% (39% at worst), mostly downwards. The RPA, at r²SCAN's structures, differed from 113 full shells' barriers by a mean of 4%, and VASP's r²SCAN from 14 barriers by 1%. In cells four times as large, 9 barriers at charge +1 moved by a mean of 1.4%, and 3 other saddles weren't found again. Real films have rarer and deeper traps, and other defects, than a few small cells do.", "film_alone": {"atoms_in_a_cell": {"O": 70, "Sn": 35}, "density_g_per_cm3": 6.86, "r²SCAN_permittivity_at_Γ_as_a_median_of_three_cells": {"static": 14.66, "optical": 4.26}, "gap_at_Γ_eV": {"r²SCAN": 1.22, "r²SCAN+rVV10": 1.19, "PBEsol": 0.62, "HSE06": 2.26, "DD-PBE0": 2.8}}, "definitions": "A cell's barrier is the highest top on the lowest chain of hops found that takes the guest from its lowest site to a site at least 10 Å away, and counts from the lowest site. The search, in r²SCAN, pulled the guest from the low sites in many directions, ran elastic bands between some of them, converged the saddles that mattered, and relaxed to both sides of each. The other methods were run only at the first site and r²SCAN's one or two highest tops, so they can miss their own highest. It's that atom's own barrier, with no field and no other defect. The charge is the whole cell's, and the barrier has no correction for its images. The film's strain energy is that of its atoms as they stand, with the guest taken away, over the untouched film. Its lasting change compares the last site with the first, each emptied and relaxed. Two of the film's atoms count as bonded up to 0.33 Å over their covalent radii's sum, unless both are Si, Ge, B or P and they share two or more N, O or C neighbours. A bond is listed as broken or made only if their distance also changes by over 0.5 Å, and a metal's contacts with metals, Si or Ge aren't listed.", "this_charge's_mean_energy_over_the_stablest_at_mid-gap_eV": {"r²SCAN": 0.0, "HSE06": 0.0}, "mean_barrier_eV": {"r²SCAN": 4.23, "r²SCAN+rVV10": 4.27, "PBEsol": 4.29, "HSE06": 4.21, "DD-PBE0": 4.21}, "methods_spread_percent_of_r²SCAN's": 2, "methods_agree_on_the_cells'_order": false, "rates": {"about": "log₁₀ of the rate a second of such a move, from each method's mean barrier, with an assumed prefactor of 10¹³ a second, no field, and the film and the charge unchanged. An error of 0.2 eV is 1.5 powers of ten at 400 °C.", "100 °C": {"r²SCAN": -44.1, "r²SCAN+rVV10": -44.7, "PBEsol": -44.9, "HSE06": -43.9, "DD-PBE0": -43.9, "r²SCAN's_slowest_and_fastest_cells": [-45.1, -43.3]}, "400 °C": {"r²SCAN": -18.7, "r²SCAN+rVV10": -19.0, "PBEsol": -19.1, "HSE06": -18.5, "DD-PBE0": -18.5, "r²SCAN's_slowest_and_fastest_cells": [-19.2, -18.2]}}, "by_cell": {"cell 1": {"search": "10 paths that a learned potential proposed, 195 pulls and 7 bands met 165 sites and 30 converged saddles, in 11,450 force calls, of which the last 5,107 gained little or nothing.", "barrier_eV": {"r²SCAN": 4.3, "r²SCAN+rVV10": 4.38, "PBEsol": 4.73, "HSE06": 3.91, "DD-PBE0": 3.94}, "r²SCAN": {"lowest_site": {"film's_bonds_changed": {"broken": {"Sn–O": 5}, "made": {"Sn–O": 4}}, "neighbours_Å": "O 1.83, O 1.94, O 2.01, O 2.03, O 2.14, O 2.15", "guest's_Bader_charge_e": 1.61, "cell's_moment_μB": 2.0, "guest's_Hirshfeld_moment_μB": 0.5, "film's_strain_energy_eV": 5.38, "atoms_within_3.6_Å_of_the_guest_xyz": "O -1.42 1.00 0.59; O 1.34 1.16 0.80; O 0.11 1.37 -1.46; O -0.54 -0.94 1.72; O 1.59 -1.20 -0.79; O -1.19 -1.50 -0.98; Sn -1.80 2.40 -0.85; Sn 1.52 2.66 -0.61; O -0.09 -3.12 0.54; Sn 0.68 -2.93 -1.32; Sn -2.11 -2.55 0.66; Sn 0.83 -2.38 2.26; O -0.74 -0.32 -3.32; Sn -0.75 0.23 3.41; O -3.15 0.81 -1.38; O 2.41 -1.28 2.27; O -0.18 3.55 0.07; Sn -2.49 -0.81 -2.41"}, "highest_top": {"distance_from_the_lowest_site_Å": 4.6, "film's_bonds_changed_since_then": {"broken": {"Sn–O": 4}, "made": {"Sn–O": 4}}, "neighbours_Å": "O 1.92, O 1.97, O 2.00, O 2.01", "guest's_Bader_charge_e": 1.23, "cell's_moment_μB": 2.0, "guest's_Hirshfeld_moment_μB": 1.33, "highest_filled_level": {"over_the_film's_valence_edge_eV": -0.29, "share_on_the_guest": 0.53}, "lowest_empty_level": {"over_the_film's_valence_edge_eV": 0.56, "share_on_the_guest": 0.37}, "film's_strain_energy_eV": 5.13, "atoms_within_3.6_Å_of_the_guest_xyz": "O -1.83 0.38 0.40; O -0.23 0.57 -1.87; O 0.59 1.05 1.60; O 1.65 -1.10 0.36; Sn 1.73 -1.05 -1.75; Sn -1.24 2.05 1.44; O -0.89 -2.48 1.02; O 2.79 1.14 -0.30; Sn 1.70 -0.41 2.49; O -0.03 -1.93 -2.35; O -0.58 2.98 -0.27; Sn -2.56 -1.61 0.57; O -0.01 -1.08 3.19; Sn -1.61 -0.64 -2.92; O -2.84 -1.27 -1.40; Sn -1.20 2.59 -2.17"}, "hops": [{"top_eV": 2.98, "neighbours_at_the_top_Å": "O 1.87, O 2.10, O 2.14, O 2.17, O 2.22, O 2.65", "next_site_eV": 1.05, "neighbours_there_Å": "O 1.87, O 1.94, O 1.97, O 2.04, O 2.07, O 2.08", "guest_moves_Å": 2.5, "film's_largest_move_Å": 1.6, "lesser_sites_passed": 2}, {"top_eV": 4.3, "neighbours_at_the_top_Å": "O 1.92, O 1.97, O 2.00, O 2.01", "next_site_eV": 2.46, "neighbours_there_Å": "O 1.85, O 1.96, O 2.02, O 2.04, O 2.07, O 2.09", "guest_moves_Å": 3.3, "film's_largest_move_Å": 1.2, "lesser_sites_passed": 5}, {"top_eV": 4.1, "top_is": "the highest point of a pull or a band, as no saddle converged", "neighbours_at_the_top_Å": "O 1.72, O 1.98, O 1.98, O 1.99", "next_site_eV": 2.02, "neighbours_there_Å": "O 1.77, O 1.96, O 1.98, O 2.23, O 2.34, Sn 2.49", "guest_moves_Å": 3.1, "film's_largest_move_Å": 1.0}, {"top_eV": 3.55, "neighbours_at_the_top_Å": "O 1.86, O 1.93, O 2.03, O 2.07, O 2.26", "next_site_eV": 1.86, "neighbours_there_Å": "O 1.90, O 1.90, O 1.99, O 2.01, O 2.04, O 2.04", "guest_moves_Å": 1.4, "film's_largest_move_Å": 1.8}, {"top_eV": 4.17, "neighbours_at_the_top_Å": "O 1.85, O 1.96, O 2.08, O 2.22, O 2.25, O 2.64, O 2.66", "next_site_eV": 0.99, "neighbours_there_Å": "O 1.93, O 1.93, O 1.94, O 1.98, O 2.03, O 2.13", "guest_moves_Å": 2.6, "film's_largest_move_Å": 0.8, "lesser_sites_passed": 1}, {"top_eV": 2.93, "top_is": "the highest point of a pull or a band, as no saddle converged", "neighbours_at_the_top_Å": "O 1.84, O 1.87, O 1.96, O 2.04, O 2.54", "next_site_eV": 0.66, "neighbours_there_Å": "O 1.92, O 1.95, O 1.97, O 2.03, O 2.06, O 2.06", "guest_moves_Å": 2.1, "film's_largest_move_Å": 1.9, "lesser_sites_passed": 6}], "film's_bonds_changed_at_the_end": {"broken": {"Sn–O": 10}, "made": {"Sn–O": 11}}, "lasting_change_in_the_film_eV": 0.83}}, "cell 2": {"search": "9 paths that a learned potential proposed, 324 pulls and 28 bands met 235 sites and 42 converged saddles, in 17,457 force calls, of which the last 4,997 gained little or nothing.", "barrier_eV": {"r²SCAN": 4.17, "r²SCAN+rVV10": 4.15, "PBEsol": 3.85, "HSE06": 4.51, "DD-PBE0": 4.47}, "r²SCAN": {"lowest_site": {"film's_bonds_changed": "none", "neighbours_Å": "O 2.02, O 2.02, O 2.03, O 2.05, O 2.08, O 2.09", "guest's_Bader_charge_e": 1.34, "cell's_moment_μB": 0, "highest_filled_level": {"over_the_film's_valence_edge_eV": -0.17, "share_on_the_guest": 0.58}, "film's_strain_energy_eV": 3.67, "atoms_within_3.6_Å_of_the_guest_xyz": "O 0.66 -0.43 1.86; O -0.30 1.68 1.09; O 1.89 0.57 -0.48; O 0.44 -1.55 -1.27; O -2.04 0.15 0.35; O -0.41 0.88 -1.86; Sn -1.83 2.09 -0.24; Sn 1.49 -0.12 -2.39; Sn 1.85 2.29 0.72; Sn -0.63 0.56 3.03; O 0.28 -2.95 1.38; O 0.83 3.24 -0.87; O 2.73 -2.06 0.56; Sn 1.25 -3.22 -0.50; O -1.90 -1.12 2.73; O -2.71 -1.04 -2.09"}, "highest_top": {"distance_from_the_lowest_site_Å": 5.0, "film's_bonds_changed_since_then": {"broken": {"Sn–O": 3}}, "neighbours_Å": "O 1.90, O 2.02, O 2.05, O 2.11, O 2.36, Sn 2.50, Sn 2.58, O 2.67", "guest's_Bader_charge_e": 1.16, "cell's_moment_μB": 0, "highest_filled_level": {"over_the_film's_valence_edge_eV": -0.42, "share_on_the_guest": 0.43}, "film's_strain_energy_eV": 5.78, "atoms_within_3.6_Å_of_the_guest_xyz": "O 1.69 0.54 0.69; O 0.90 -1.81 0.11; O 1.04 0.53 -1.69; O -1.38 -0.31 1.57; O -0.53 2.16 0.80; Sn -1.06 -0.98 -2.04; Sn 0.35 1.15 2.28; O -1.77 -1.96 -0.36; O -1.91 0.93 -1.83; O 0.82 -0.73 2.92; Sn 2.82 -1.36 0.75; Sn 2.79 1.70 -1.08; O 0.35 -2.47 -2.40"}, "hops": [{"top_eV": 2.28, "top_is": "the highest point of a pull or a band, as no saddle converged", "neighbours_at_the_top_Å": "O 1.88, O 1.91, O 2.20, O 2.23, O 2.45", "next_site_eV": 0.79, "neighbours_there_Å": "O 1.98, O 2.06, O 2.07, O 2.09, O 2.13, O 2.14", "guest_moves_Å": 2.4, "film's_largest_move_Å": 0.5, "lesser_sites_passed": 1}, {"top_eV": 3.25, "neighbours_at_the_top_Å": "O 1.95, O 1.98, O 1.99, O 2.00, O 2.50", "next_site_eV": 1.17, "neighbours_there_Å": "O 1.99, O 1.99, O 2.02, O 2.03, O 2.06, O 2.23, Sn 2.73", "guest_moves_Å": 3.8, "film's_largest_move_Å": 0.7, "lesser_sites_passed": 6}, {"top_eV": 4.17, "neighbours_at_the_top_Å": "O 1.90, O 2.02, O 2.05, O 2.11, O 2.36, Sn 2.50, Sn 2.58, O 2.67", "next_site_eV": 1.96, "neighbours_there_Å": "O 1.93, O 1.99, O 2.01, O 2.03, O 2.07, O 2.09, Sn 2.58", "guest_moves_Å": 3.7, "film's_largest_move_Å": 0.9, "lesser_sites_passed": 5}, {"top_eV": 3.65, "neighbours_at_the_top_Å": "O 1.88, O 1.91, O 2.01, O 2.10, O 2.32", "next_site_eV": 2.28, "neighbours_there_Å": "O 1.91, O 1.96, O 1.97, O 2.06, O 2.15", "guest_moves_Å": 1.4, "film's_largest_move_Å": 1.2}, {"top_eV": 3.71, "neighbours_at_the_top_Å": "O 1.91, O 1.92, O 2.01, O 2.02, O 2.65, O 2.68", "next_site_eV": 1.33, "neighbours_there_Å": "O 1.95, O 1.96, O 1.98, O 2.06, O 2.14, O 2.18", "guest_moves_Å": 3.0, "film's_largest_move_Å": 1.4, "lesser_sites_passed": 2}, {"top_eV": 2.87, "top_is": "the highest point of a pull or a band, as no saddle converged", "neighbours_at_the_top_Å": "O 1.94, O 1.94, O 1.98, O 2.08, O 2.29", "next_site_eV": 1.75, "neighbours_there_Å": "O 2.01, O 2.05, O 2.08, O 2.08, O 2.09, O 2.28", "guest_moves_Å": 1.9, "film's_largest_move_Å": 1.0, "lesser_sites_passed": 1}], "film's_bonds_changed_at_the_end": {"broken": {"Sn–O": 4}, "made": {"Sn–O": 2}}, "lasting_change_in_the_film_eV": 0.12}}}, "doubts": ["Some of these results are doubtful; see the notes after them."], "notes_on_the_results": {"doubts": ["At the lowest site in cell 1, in r²SCAN, r²SCAN+rVV10, PBEsol, HSE06 and DD-PBE0, an electron lies in the film, away from the guest.", "At the lowest site in cell 1, the program questions the state or energy in HSE06 and DD-PBE0 (gap_may_close)."]}, "run_times": ["further relaxations at one charge, in r²SCAN at the searches' cutoff, in our DFT code, 2 runs (106 atoms): 99 to 108 s each on one H100.", "a stretch of the search for hops, in r²SCAN at the searches' cutoff, in our DFT code, 5 runs (106 atoms): 549 to 1,218 s each on one H100.", "searches for saddles and their ends with a learned potential, and not DFT, 4 runs (106 atoms): 647 to 721 s each on one shared H100.", "saddles from proposed paths, in r²SCAN at the searches' cutoff, in our DFT code, 2 runs (106 atoms): 331 to 644 s each on one H100.", "bands that could complete a lower chain, in r²SCAN at the searches' cutoff, in our DFT code, 3 runs (106 atoms): 56 to 86 s each on one H100.", "single points in r²SCAN, with the search for lower states, in our DFT code, 8 runs (105 to 106 atoms): 42 to 1,204 s each on 8 vCPUs (AMD EPYC 9755).", "single points in r²SCAN, then r²SCAN+rVV10, then PBEsol, with the search for lower states, in our DFT code, 5 runs (106 atoms): 254 to 364 s each on 8 vCPUs (AMD EPYC 9755).", "single points in HSE06, then DD-PBE0, with the search for lower states, in our DFT code, 5 runs (106 atoms): 34 to 49 s each on one H100.", "relaxations of the film with the guest taken out, in r²SCAN at the searches' cutoff, in our DFT code, 2 runs (105 atoms): 377 to 406 s each on 4 vCPUs (AMD EPYC 9755)."]}